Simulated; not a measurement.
{"formula": "Tl2ZnMnF6", "space_group": "Fm-3m", "property": "altermagnetism and spin splitting", "method": {"name": "r²SCAN+U (U = 1.7 eV on Mn)", "program": "dft", "known_error": "Its classing of a given order agreed with a second analysis for all 137 antiferromagnets in our tests, so it is as sure as the calculated order and structure."}, "notes": ["The values leave out spin–orbit coupling.", "The remaining notes are on the crystal's structure and ground state.", "In our tests on five chlorides and bromides, the gap in r²SCAN with a U was up to 1.5 eV too narrow. We have tested no fluoride, whose gap may be several eV too narrow.", "With spin–orbit coupling a gap in r²SCAN+U is usually too narrow, so it needn't be nearer the real one than the gap without.", "r²SCAN+U can choose the wrong magnetic order, or give one to a crystal that really has none."], "values": {"is_altermagnet": false, "largest_spin_moment_within_a_sphere_μB": 4.28}, "structure": {"cell": {"a": 8.362}, "sites": [["Tl", "8c", 0.25, 0.25, 0.25], ["Zn", "4a", 0, 0, 0], ["Mn", "4b", 0.5, 0.5, 0.5], ["F", "24e", 0.2451, 0, 0]], "relaxed_in": "r²SCAN+U (U = 1.7 eV on Mn)", "starting_structure": "a calculated one from the Alexandria database"}, "ground_state": {"method": "r²SCAN+U", "program": "dft", "energy_above_hull_meV_per_atom": 0, "magnetic_order": "antiferromagnetic"}, "notes_on_the_results": {"notes": ["In the calculated order, spins are opposed in 2/3 of the Mn–Mn pairs at 5.91 Å and in none at 8.36 Å. The real crystal's pattern can be another.", "It isn't an altermagnet, since a translation takes one spin's atoms to the other's, which makes the two spins' bands the same at every k-point. None of the orders that were searched is one."]}}